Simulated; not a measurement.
{"formula": "Ba3SrAs2N", "space_group": "Immm", "property": "relaxed structure and formation energy", "method": {"name": "r²SCAN+rVV10", "program": "dft", "known_error": "On compounds with a large volume per atom in our tests, it missed measured formation enthalpies by 0.06 eV per atom and volumes by 1.7% on average. Its competing phases and elements may have used any of our builds. Put on one zero, their energies agreed within 0.13 meV per atom in nine of ten, but about one magnetic run in fifty ended in another state."}, "notes": ["A learned potential took the relaxation's first steps, and DFT finished it. No distortion of lower symmetry was looked for, except any that an order of spins or orbitals brings, so the crystal may be unstable against one.", "The hull is built from a list of measured and predicted phases of these elements, in the same method. Most of those were relaxed by a learned potential and then loosely by DFT, which in a few left the potential's cell as it was.", "The states at the Fermi level are averaged over about 0.1 eV.", "A label such as Ba1 counts that element's sites, in the structure's order.", "The formation energy is relative to bcc Ba, fcc Sr (ferromagnetic in r²SCAN+rVV10, unlike the real metal; the moments lower that metal by about 8 meV per Sr atom), grey As and N₂ molecules.", "Our list of phases has no other structure of this formula, so none was compared."], "caution": "Some of these results are doubtful; see the notes after them.", "values": {"formation_energy_eV_per_atom": -1.134, "energy_above_hull_meV_per_atom": 70, "cohesive_energy_eV_per_atom": 3.93, "band_gap_eV": 0.0, "states_at_fermi_level_per_eV_per_atom": 0.54, "unenhanced_sommerfeld_coefficient_mJ_per_K2_per_mol_of_atoms": 1.27, "density_g_per_cm3": 5.06, "volume_Å3_per_atom": 31.13, "magnetic_order": "antiferromagnetic", "kind_of_order_is_decided_in_this_method": false, "net_moment_μB_per_formula_unit": 0.0, "dimensions_of_bonding": 3, "is_polar": false, "nearest_neighbours_Å": {"Ba–N": 2.47, "Sr–N": 2.56, "Ba–As": 3.34}, "neighbours": {"Ba1": "2 N at 2.47 Å (180° apart) and 4 As at 3.45 Å [BaN₂As₄ octahedron, uneven bonds, angles 84 to 96°]", "Ba2": "1 N at 2.96 Å and 5 As (1 at 3.34 and 4 at 3.62 Å) [BaNAs₅ octahedron, angles 80 to 100°]", "Sr": "2 N at 2.56 Å (180° apart) and 4 As at 3.38 Å [SrN₂As₄ octahedron, angles 86 to 94°]", "As": "7 Ba (1 at 3.34, 2 at 3.45 and 4 at 3.62 Å) and 2 Sr at 3.38 Å", "N": "4 Ba (2 at 2.47 and 2 at 2.96 Å) and 2 Sr at 2.56 Å"}, "shortest_distances_of_other_pairs_Å": {"Ba–Sr": 3.56, "Ba–Ba": 3.86}, "lowest_mixture_of_other_formulas": [{"formula": "Ba3As2", "space_group": "I-42d", "share_of_atoms": 0.536, "formation_energy_eV_per_atom": -1.353, "structure_is_by_analogy": true}, {"formula": "Sr3AsN", "space_group": "Pnma", "share_of_atoms": 0.238, "formation_energy_eV_per_atom": -1.138, "structure_is_by_analogy": true}, {"formula": "Ba3AsN", "space_group": "P6_3/mmc", "share_of_atoms": 0.119, "formation_energy_eV_per_atom": -1.068, "structure_is_by_analogy": true}, {"formula": "BaN2", "space_group": "C2/c", "share_of_atoms": 0.107, "formation_energy_eV_per_atom": -0.758, "structure_is_from": "the Materials Project"}], "energy_above_that_mixture_meV_per_atom": 70}, "structure": {"cell": {"a": 4.939, "b": 5.127, "c": 17.211}, "sites": [["Ba", "2a", 0, 0, 0], ["Ba", "4j", 0.5, 0, 0.172], ["Sr", "2c", 0.5, 0.5, 0], ["As", "4j", 0.5, 0, 0.366], ["N", "2b", 0, 0.5, 0.5]], "relaxed_in": "r²SCAN+rVV10", "before_relaxation": {"source": "a calculated one from the Alexandria database", "space_group": "Immm", "cell": {"a": 5.042, "b": 5.172, "c": 17.447}, "sites": [["Ba", "2a", 0, 0, 0], ["Ba", "4j", 0.5, 0, 0.1727], ["Sr", "2c", 0.5, 0.5, 0], ["As", "4j", 0.5, 0, 0.3662], ["N", "2b", 0, 0.5, 0.5]]}}, "notes_on_the_results": {"notes": ["Through its 4 As and 2 N, Ba1 shares faces with 4 Ba and 4 Sr, edges with 2 Ba, and corners with 14 Ba (Ba–N/As–Ba 130 to 180°). Through its 5 As and 1 N, Ba2 shares faces with 2 Ba and 2 Sr, edges with 8 Ba, and corners with 11 Ba (Ba–N/As–Ba 130 to 180°) and 6 Sr. Through its 4 As and 2 N, Sr shares faces with 8 Ba, edges with 2 Sr, and corners with 12 Ba and 2 Sr (Sr–N–Sr 180°).", "The magnetic order is undecided, since the lowest states are too close to rank with confidence. Only some starts reach its moments, and DFT often gives such a metal moments that the real one lacks, so this one's may not be real."]}, "run_times": {"relaxation_and_ground_state": ["The learned potential PET-MAD, first guess at the structure, which DFT may not use (7 atoms): 13 s on 4 vCPUs (Intel Xeon).", "r²SCAN+rVV10 single point, 3 runs (7 atoms): from 8 s (48 k-points, spin-polarised) to 15 s (392 k-points) on 4 vCPUs (AMD EPYC), summing to 34 s.", "r²SCAN+rVV10 single point, 19 runs: from 6 s (7 atoms, 240 k-points, spin-polarised, light settings) to 2.5 min (28 atoms, 128 k-points, spin-polarised) on 16 vCPUs, summing to 7.5 min.", "r²SCAN+rVV10 relaxation, 4 runs: from 11 s (7 atoms, 192 k-points, spin-polarised, 4 steps) to 1.8 min (28 atoms, 128 k-points, spin-polarised, 5 steps) on 16 vCPUs, summing to 2.7 min.", "r²SCAN+rVV10 single point with band energies (28 atoms, 128 k-points, bands at 98 k-points, spin-polarised): 3.2 min on 16 vCPUs (Intel Xeon).", "Together these used 3.7 vCPU-hours."]}}